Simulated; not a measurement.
{"formula": "Ta3Mo5", "space_group": "Immm", "property": "Bader charges", "method": {"name": "r²SCAN, with Bader's analysis of the density", "program": "our DFT code", "known_error": "In our tests on over 100 crystals, our DFT code's and VASP's mean charges of an element differed by 0.01 e in the median, and by about 0.3 e at most, in perchlorates, where our DFT code's match a calculation with all the electrons."}, "notes": ["Sites are numbered by element in the order of the structure's list, and are given only where an element's atoms differ by 0.05 e or more.", "A Bader charge is not an oxidation state: in a salt it's usually smaller, and in an alloy it also counts how the atoms share the space.", "Our own script averages the atoms' charges, and gives any maximum of the density on a bond between two like atoms of a non-metal or metalloid to those atoms.", "Electrons between the atoms, as in an electride, count as an atom's unless the density has a maximum there.", "The values leave out spin–orbit coupling."], "values": {"mean_charges_e": {"Ta": 0.59, "Mo": -0.35}, "charges_of_unlike_sites_e": {"Mo1": -0.59, "Mo2": -0.16, "Mo3": -0.43}, "mean_basin_volumes_Å3": {"Ta": 15.4, "Mo": 17.0}}, "structure": {"cell": {"a": 3.198, "b": 4.524, "c": 18.127}, "sites": [["Ta", "2a", 0, 0, 0], ["Ta", "4j", 0.5, 0, 0.3753], ["Mo", "2c", 0.5, 0.5, 0], ["Mo", "4i", 0, 0, 0.2474], ["Mo", "4j", 0.5, 0, 0.1287]], "relaxed_in": "r²SCAN", "starting_structure": "a calculated one from the Alexandria database"}, "ground_state": {"method": "r²SCAN", "program": "our DFT code", "energy_above_hull_meV_per_atom": 4, "magnetic_order": "none"}, "run_times": {"this_property": ["Our DFT code, r²SCAN single point with Bader charges (8 atoms, 640 k-points): 56 s on 4 vCPUs (AMD EPYC)."]}}